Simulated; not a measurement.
{"formula": "ScHf3Ge4", "space_group": "Pm", "property": "relaxed structure and formation energy", "method": {"name": "r²SCAN", "program": "dft", "known_error": "On alloys and other crystals with few anions or none in our tests, it missed measured formation enthalpies by 0.05 eV per atom and volumes by 1.5% on average. Its competing phases and elements may have used any of our builds. Put on one zero, their energies agreed within 0.13 meV per atom in nine of ten, but about one magnetic run in fifty ended in another state."}, "notes": ["A learned potential took the relaxation's first steps, and DFT finished it. No distortion of lower symmetry was looked for, except any that an order of spins or orbitals brings, so the crystal may be unstable against one.", "The values with spin–orbit coupling rest on a further run, with no atom moved. All the others leave it out.", "The hull is built from a list of measured and predicted phases of these elements, in the same method. Most of those were relaxed by a learned potential and then loosely by DFT, which in a few left the potential's cell as it was.", "In our tests the cohesive energies of 22 transition metals missed by 0.4 eV per atom on average, and a compound carries its elements' errors in proportion.", "The states at the Fermi level are averaged over about 0.1 eV.", "A label such as Hf1 counts that element's sites, in the structure's order.", "The formation energy is relative to hcp Sc (ferromagnetic in r²SCAN, unlike the real metal; the moments lower that metal by about 40 meV per Sc atom), hcp Hf and diamond Ge.", "Our list of phases has no other structure of this formula, so none was compared."], "values": {"formation_energy_eV_per_atom": -0.733, "energy_above_hull_meV_per_atom": 9, "cohesive_energy_eV_per_atom": 5.56, "band_gap_eV": 0.0, "states_at_fermi_level_per_eV_per_atom": 0.43, "unenhanced_sommerfeld_coefficient_mJ_per_K2_per_mol_of_atoms": 1.02, "density_g_per_cm3": 9.86, "volume_Å3_per_atom": 18.34, "magnetic_order": "none", "formation_energy_with_spin_orbit_eV_per_atom": -0.734, "band_gap_with_spin_orbit_eV": 0.0, "states_at_fermi_level_with_spin_orbit_per_eV_per_atom": 0.44, "dimensions_of_bonding": 3, "is_polar": true, "nearest_neighbours_Å": {"Ge–Ge": 2.65, "Sc–Ge": 2.69, "Hf–Ge": 2.71}, "neighbours": {"Sc": "7 Ge at 2.69 to 3.05 Å and 6 Hf (2 at 3.44, 2 at 3.48 and 2 at 3.50 Å)", "Hf1": "7 Ge at 2.71 to 3.02 Å and 6 Hf (2 at 3.43, 2 at 3.47 and 2 at 3.48 Å)", "Hf2": "7 Ge at 2.71 to 3.02 Å, 4 Sc (2 at 3.44 and 2 at 3.48 Å) and 6 Hf at 3.48 to 3.88 Å", "Hf3": "7 Ge at 2.72 to 3.03 Å, 8 Hf at 3.43 to 3.88 Å and 2 Sc at 3.50 Å", "Ge1, Ge3 and Ge4": "2 Ge at 2.65 to 2.67 Å, 2 Sc at 2.69 to 2.97 Å and 5 Hf at 2.71 to 3.03 Å", "Ge2": "2 Ge at 2.65 Å, 6 Hf at 2.71 to 2.96 Å and 1 Sc at 3.05 Å"}, "shortest_distances_of_other_pairs_Å": {"Sc–Sc": 3.88}, "lowest_mixture_of_other_formulas": [{"formula": "Hf5Ge4", "space_group": "Pnma", "share_of_atoms": 0.562, "formation_energy_eV_per_atom": -0.763, "structure_is_from": "the Materials Project"}, {"formula": "ScGe", "space_group": "Cmcm", "share_of_atoms": 0.25, "formation_energy_eV_per_atom": -0.895, "structure_is_from": "the Materials Project"}, {"formula": "HfGe2", "space_group": "Cmcm", "share_of_atoms": 0.188, "formation_energy_eV_per_atom": -0.479, "structure_is_from": "the Materials Project"}], "energy_above_that_mixture_meV_per_atom": 9}, "structure": {"cell": {"a": 5.353, "b": 3.883, "c": 7.059, "beta": 90.31}, "sites": [["Sc", "1a", 0, 0, 0], ["Hf", "1a", 0.2341, 0, 0.5018], ["Hf", "1b", 0.4956, 0.5, 0.1447], ["Hf", "1b", 0.7307, 0.5, 0.6404], ["Ge", "1a", 0.5259, 0, 0.8696], ["Ge", "1a", 0.7082, 0, 0.3704], ["Ge", "1b", 0.0197, 0.5, 0.2732], ["Ge", "1b", 0.2069, 0.5, 0.7752]], "relaxed_in": "r²SCAN", "before_relaxation": {"source": "a guess, made by putting other elements into another crystal's structure, and relaxing or resizing it with learned potentials", "space_group": "Pm", "cell": {"a": 5.36, "b": 3.839, "c": 7.115, "beta": 90.32}, "sites": [["Sc", "1a", 0, 0, 0], ["Hf", "1a", 0.2347, 0, 0.4999], ["Hf", "1b", 0.4919, 0.5, 0.1447], ["Hf", "1b", 0.7285, 0.5, 0.6408], ["Ge", "1a", 0.5246, 0, 0.8709], ["Ge", "1a", 0.7074, 0, 0.3692], ["Ge", "1b", 0.017, 0.5, 0.2745], ["Ge", "1b", 0.2068, 0.5, 0.7725]]}}, "notes_on_the_results": {"notes": ["The relaxed crystal is itself among the listed phases, one built by analogy with a form of ScHf₃Si₄.", "No lower state came from starting with parallel spins."]}, "run_times": {"relaxation_and_ground_state": ["The learned potential PET-MAD, first guess at the structure, which DFT may not use (8 atoms): 14 s on 4 vCPUs (AMD EPYC).", "r²SCAN single point, 4 runs (8 atoms): from 19 s (210 k-points, light settings) to 40 s (210 k-points, spin-polarised, light settings) on 4 vCPUs (AMD EPYC), summing to 2.1 min.", "r²SCAN single point (8 atoms, 630 k-points): 17 s on 16 vCPUs (AMD EPYC).", "r²SCAN relaxation, 2 runs (8 atoms): 25 s (280 k-points, 7 steps) and 27 s (630 k-points, 4 steps) on 16 vCPUs (AMD EPYC).", "r²SCAN single point with band energies (8 atoms, 280 k-points, bands at 420 k-points): 22 s on 16 vCPUs (AMD EPYC).", "r²SCAN single point with density of states (8 atoms, 128 k-points, 1,024-point k-mesh for the density of states): 16 s on 16 vCPUs (AMD EPYC).", "r²SCAN+SOC single point with density of states (8 atoms, 128 k-points, 1,024-point k-mesh for the density of states): 66 s on 16 vCPUs (AMD EPYC).", "Together these used 55 vCPU-minutes."]}}